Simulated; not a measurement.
{"subject": "Diffusion of one Pt adatom on Cu(111) under 1.5% of biaxial tension", "series": ["Adatoms on Cu(111) under 1.5% of biaxial tension, in which the adatom changes", "Pt adatoms on Cu(111), under strain, in which the biaxial strain changes"], "substrate": "The cell has Cu₆₄ and one adatom, in 10.22 × 10.22 Å at 60°, and is 21.7 Å high. It was cut from the fcc crystal (a = 3.561 Å in r²SCAN+rVV10), with close-packed rows along x, and its lowest 32 atoms are held. The clean slab was relaxed in each semilocal method, also from one random shake, which found nothing lower by over 0.02 eV. No other reconstruction was tried, whatever the real face does.", "method": {"r²SCAN+rVV10": "Plane-wave PAW in the DFT code, with a cutoff of 570 eV (the middle of a smooth one), 3 × 3 k-points centred on Γ, Gaussian smearing of 0.15 eV extrapolated to zero, and a dipole correction. Sites and saddles were run without spin, unless a test of each found a lower magnetic state. Each site and saddle is converged to 0.03 eV/Å on DFT's own forces, and each saddle's DFT curvature along its path is negative or nearly zero, unless a doubt says otherwise. Forces had an SCF tolerance of 1e-6 eV an atom, which is looser than the default. Each energy had the default, and the program's search for lower electronic states.", "PBEsol": "Converged in the same way at its own lattice constant (+0.1%), with a cutoff of 420 eV. Its points began at r²SCAN+rVV10's, and it had no search of its own for other sites or paths.", "RPBE": "Converged in the same way at its own lattice constant (+3.2%), with a cutoff of 420 eV. Its points began at r²SCAN+rVV10's, and it had no search of its own for other sites or paths.", "search": "The learned potential PET-MAD-S v1.6.0, corrected to this case's 13 r²SCAN+rVV10 points, proposed the structures. From 6 unlike places it found 3 sites and traced 3 paths between sites, and 6 exchanges with one surface atom, of which DFT followed the lowest if it came within about 0.6 eV of the hops. Every energy here is DFT's, but which sites a saddle joins, and the stability of each point in other directions, rest on that corrected potential. An exchange that DFT didn't follow can still end far below the adatom's lowest site.", "left_out": "The energies have no zero-point or thermal part, and no spin–orbit coupling. The cell is neutral, and the surface has no defects but those named."}, "known_errors": ["No measurement on a strained, capped, alloyed or partly covered metal was compared. Against 87 measured barriers on flat faces, mostly of metals, r²SCAN+rVV10's median error is 26% (0.08 eV), more often too high than too low, which misses our mark of 20%. Between cases that share an adatom or a substrate and differ by over 0.1 eV, it has the right order in 169 of 186 pairs, with a mean error of 47% of the mean difference. The measurements have errors too, and those of different laboratories sometimes differ severalfold. On the 67 that all three have, the median errors are 25% in r²SCAN+rVV10, 26% in PBEsol and 19% in RPBE.", "Against 26 measured adsorption energies of metal atoms, nearly all on metals, r²SCAN+rVV10's median error is 26% (0.53 eV; always guessing the measured median gives 15%), and it binds too strongly in 21. That misses our mark of 10%.", "A harder search from other starts, begun on another potential, was made for 24 random cases of this sort. It changed none of 31 barriers by over 0.03 eV, and 2 more had a value in only one of the searches. Rearranged structures are only met by chance, and it met one over 0.1 eV below the usual search's lowest in 1 of those cases. In one its lowest site was 1.6 eV (20%) higher.", "In 15 random cases on flat metals, two more layers with a finer k-mesh and more vacuum changed barriers by a mean of 0.01 eV (2% of their mean size) and at most 0.03 eV, and adsorption energies by a mean of 0.04 eV (1% or less of their mean size) and at most 0.14 eV. In 1 case the larger cell gave no barrier. In one more the two cells' lowest sites were unlike structures, 2.8 eV apart.", "In 11 random cases on flat metals, a wider cell changed barriers by a mean of 0.01 eV (3% of their mean size) and at most 0.07 eV, and adsorption energies by a mean of 0.04 eV (1% of their mean size) and at most 0.11 eV. In one more the two cells' lowest sites were unlike structures, 1.1 eV apart."], "meanings": "An adsorption energy is from the clean slab and the free atom, and is negative where the atom binds. A barrier for hopping is the highest saddle on the lowest route that was found from the adatom's lowest site to a copy of it, less that site's energy. A structure counts as rearranged, and not as a site, if an atom of the slab has left its place, or if the adatom lies over 2 Å below where it would touch the slab from above (by covalent radii).", "energies_eV": {"barrier for hopping, in the easiest direction": {"r²SCAN+rVV10": 0.06, "PBEsol": 0.059, "RPBE": 0.048}, "adsorption energy": {"r²SCAN+rVV10": -4.757, "PBEsol": -4.947, "RPBE": -3.841}}, "agreement_between_methods": ["The barrier for hopping spans 0.012 eV among these 3 methods, or 22% of their mean size.", "The adsorption energy spans 1.106 eV among these 3 methods, or 24% of their mean size.", "They agree on the sign of each energy that more than one of them gives."], "rates_per_second": {"about": "At 25, 100, 250 and 400 °C, for crossing one copy of that saddle from the site that its barrier counts from, by transition-state theory with no tunnelling or recrossing. Every method takes r²SCAN+rVV10's prefactors, which treat the adatom alone, on a held slab, as a quantum harmonic oscillator. The prefactors haven't been checked against measurements, and an error of 0.1 eV in a barrier changes a rate 49-fold at 25 °C and 5.6-fold at 400 °C.", "hopping, in the easiest direction": {"prefactor": "2.0e12, 2.0e12, 2.0e12, 2.0e12 (from vibrations of 2.2, 2.2 and 4.3 THz at the site, and 2.5 and 4.3 THz across the saddle)", "note": "The barrier is under 3 kT from 25 °C in r²SCAN+rVV10, PBEsol and RPBE. The motion is then no longer by separate hops, and the rate is only a scale.", "r²SCAN+rVV10": "1.9e11, 3.0e11, 5.2e11, 6.9e11", "PBEsol": "2.0e11, 3.1e11, 5.3e11, 7.1e11", "RPBE": "3.0e11, 4.4e11, 6.7e11, 8.5e11", "fastest_over_slowest": "1.6, 1.5, 1.3, 1.2"}}, "routes_in_r²SCAN+rVV10": {"barrier for hopping, in the easiest direction": "Routes of this height span the whole plane. On the corrected potential one of them has 4 moves, of 0.6, 0.9, 0.9 and 0.6 Å, and advances by (-1.3, 2.2) Å."}, "sites_and_saddles_in_r²SCAN+rVV10": {"lowest site": {"place": "an fcc hollow (above no atom of the second layer)", "nearest_neighbours_A": "3 Cu at 2.40", "height_over_the_clean_slab's_outermost_atom_A": 1.81, "most_displaced_atom_of_the_slab": "Cu, by 0.10 Å", "adatom's_Bader_charge_e": -0.5, "adatom's_Hirshfeld_moment_muB": 0.0, "change_in_the_work_function_eV": -0.05, "atoms_around_the_adatom_A": "Pt 0.00 0.00 0.00; Cu 1.36 -0.78 -1.82; Cu -1.36 -0.78 -1.81; Cu 0.00 1.57 -1.81; Cu 0.00 -2.94 -1.78; Cu 2.54 1.47 -1.78; Cu -2.55 1.47 -1.78; Cu 0.00 -1.47 -3.82; Cu 1.27 0.74 -3.82; Cu -1.28 0.74 -3.82"}, "saddle of the hop": {"energy_over_the_lowest_site_eV": 0.06, "place": "0.2 Å from an hcp hollow (above an atom of the second layer)", "nearest_neighbours_A": "2 Cu at 2.38, 1 Cu at 2.46", "height_over_the_clean_slab's_outermost_atom_A": 1.82, "most_displaced_atom_of_the_slab": "Cu, by 0.13 Å", "adatom's_Bader_charge_e": -0.5, "adatom's_Hirshfeld_moment_muB": 0.0, "change_in_the_work_function_eV": -0.04, "adatom's_rough_share_of_the_motion_along_the_path": 0.68, "atoms_around_the_adatom_A": "Pt 0.00 0.00 0.00; Cu -1.16 0.95 -1.85; Cu 0.25 -1.48 -1.85; Cu 1.50 0.86 -1.75; Cu -2.29 -1.32 -1.75; Cu 0.21 3.09 -1.80; Cu 2.78 -1.36 -1.80; Cu 0.21 0.12 -3.82; Cu -3.65 0.86 -1.82; Cu -1.08 -3.60 -1.82"}, "other site 1": {"energy_over_the_lowest_site_eV": 0.056, "place": "an hcp hollow (above an atom of the second layer)", "nearest_neighbours_A": "2 Cu at 2.40, 1 Cu at 2.41", "height_over_the_clean_slab's_outermost_atom_A": 1.84, "most_displaced_atom_of_the_slab": "Cu, by 0.09 Å", "adatom's_Bader_charge_e": -0.5, "adatom's_Hirshfeld_moment_muB": 0.0, "change_in_the_work_function_eV": -0.04, "atoms_around_the_adatom_A": "Pt 0.00 0.00 0.00; Cu -1.35 0.78 -1.83; Cu 1.35 0.78 -1.83; Cu 0.00 -1.56 -1.83; Cu 0.00 2.94 -1.80; Cu -2.55 -1.48 -1.80; Cu 2.55 -1.48 -1.80; Cu 0.00 0.00 -3.84"}}, "clean_surface": {"work_function_eV": {"r²SCAN+rVV10": 4.88, "PBEsol": 4.89, "RPBE": 4.53}, "top_layer's_d_band_centre_from_the_Fermi_level_eV": {"r²SCAN+rVV10": {"Cu": -2.58}}}, "free_atom": {"moment_muB": {"r²SCAN+rVV10": 2.0, "PBEsol": 2.0, "RPBE": 2.0}, "has_fractional_occupations_in": ["PBEsol"]}, "run_times": ["r²SCAN+rVV10 relaxation of a bulk metal in the DFT code (1 atoms): 8 s on 8 vCPUs (AMD EPYC).", "r²SCAN+rVV10 relaxation of a clean slab (64 atoms): 277 s on 16 vCPUs (AMD EPYC).", "search for sites and paths on the learned potential PET-MAD-S v1.6.0 (65 atoms): 213 s on 8 vCPUs (Intel Xeon).", "r²SCAN+rVV10 single points that steer the search in the DFT code, 4 runs (65 atoms): 75 to 202 s each on 16 vCPUs (AMD EPYC, Intel Xeon).", "search for sites and paths on the learned potential PET-MAD-S v1.6.0, corrected to the DFT points so far, 4 runs (65 atoms): 113 to 592 s each on 8 vCPUs (AMD EPYC, Intel Xeon).", "r²SCAN+rVV10 points that settle a minimum, and its search for lower states, in the DFT code, 2 runs (65 atoms): 543 to 891 s each on 16 vCPUs (AMD EPYC, Intel Xeon).", "r²SCAN+rVV10 points that settle a saddle, and its search for lower states, in the DFT code, 2 runs (65 atoms): 627 to 1,408 s each on 16 vCPUs (AMD EPYC, Intel Xeon).", "r²SCAN+rVV10 single point of a clean slab, with the search for lower states, in the DFT code (64 atoms): 819 s on 16 vCPUs (AMD EPYC).", "r²SCAN+rVV10 states of a free atom in the DFT code (1 atoms): 323 s on 8 vCPUs (AMD EPYC).", "r²SCAN+rVV10 single points for the adatom's vibrations in the DFT code, 2 runs (65 atoms): 322 to 830 s each on 16 vCPUs (AMD EPYC, Intel Xeon).", "PBEsol relaxation of a bulk metal in the DFT code (1 atoms): 7 s on 8 vCPUs (AMD EPYC).", "PBEsol relaxation of a clean slab, 2 runs (64 atoms): 25 to 278 s each on 16 vCPUs (AMD EPYC).", "PBEsol single point of a clean slab, with the search for lower states, in the DFT code (64 atoms): 299 s on 16 vCPUs (AMD EPYC).", "PBEsol states of a free atom in the DFT code (1 atoms): 16 s on 8 vCPUs (AMD EPYC).", "PBEsol points that settle a minimum, and its search for lower states, in the DFT code, 2 runs (65 atoms): 147 to 223 s each on 16 vCPUs (AMD EPYC).", "PBEsol points that settle a saddle, and its search for lower states, in the DFT code, 2 runs (65 atoms): 182 to 301 s each on 16 vCPUs (AMD EPYC).", "RPBE relaxation of a bulk metal in the DFT code (1 atoms): 6 s on 8 vCPUs (AMD EPYC).", "RPBE relaxation of a clean slab, 2 runs (64 atoms): 23 to 258 s each on 16 vCPUs (AMD EPYC).", "RPBE single point of a clean slab, with the search for lower states, in the DFT code (64 atoms): 257 s on 16 vCPUs (AMD EPYC).", "RPBE states of a free atom in the DFT code (1 atoms): 24 s on 8 vCPUs (AMD EPYC).", "RPBE points that settle a minimum, and its search for lower states, in the DFT code, 2 runs (65 atoms): 171 to 261 s each on 16 vCPUs (AMD EPYC, Intel Xeon).", "RPBE points that settle a saddle, and its search for lower states, in the DFT code, 2 runs (65 atoms): 272 to 281 s each on 16 vCPUs (AMD EPYC, Intel Xeon)."]}